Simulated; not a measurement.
{"formula": "Na2MnIr2S6", "space_group": "C2/m", "property": "magnetic ground state among collinear orders", "method": {"name": "r²SCAN", "program": "dft", "known_error": "On insulators without a U in our tests, it told rightly whether a magnet has a net moment or is an antiferromagnet in 124 of 135, missed measured ordered moments by 0.4 μB on average, and gave an order to 9 of 22 that really have none. Its competing phases and elements may have used any of our builds. Put on one zero, their energies agreed within 0.13 meV per atom in nine of ten, but about one magnetic run in fifty ended in another state."}, "notes": ["The moments are spins alone, and a site's is that within a sphere whose radius is about 0.4 of its atom's shortest bond.", "A label such as S1 counts that element's sites, in the structure's order.", "The values with spin–orbit coupling rest on a further run, with no atom moved and the spins started along c. All the others leave it out.", "With spin–orbit coupling a gap in r²SCAN is usually too narrow, so it needn't be nearer the real one than the gap without.", "The nearest spins form triangles, whose three spins can't all be opposed. So a non-collinear order, which this search leaves out, may be lower."], "caution": "Some of these results are doubtful; see the notes after them.", "structure": {"cell": {"a": 6.137, "b": 10.663, "c": 6.793, "beta": 107.66}, "sites": [["Na", "4g", 0, 0.1658, 0], ["Mn", "2c", 0, 0, 0.5], ["Ir", "4h", 0, 0.3326, 0.5], ["S", "4i", 0.2687, 0, 0.3108], ["S", "8j", 0.2304, 0.1671, 0.6896]], "relaxed_in": "r²SCAN", "starting_structure": "a calculated one from the Alexandria database"}, "values": {"magnetic_order": "antiferromagnetic", "kind_of_order_is_decided_in_this_method": true, "net_moment_μB_per_formula_unit": 0.0, "site_moments_μB": {"Mn": [3.19, -3.19], "S1": [0.05, -0.05], "S2": [0.05, -0.05]}, "with_spin_orbit": {"sizes_of_spin_moments_μB": {"Mn": 3.2}}, "without_it_on_the_same_k_points": {"sizes_of_spin_moments_μB": {"Mn": 3.19}}, "list_of_orders": [{"order": "the ground state's order (spins opposed in 2/3 of the Mn–Mn pairs at 6.15 Å and all at 6.79 Å)", "energy_meV_per_magnetic_atom": -5.8}, {"order": "spins opposed in 2/3 of the Mn–Mn pairs at 6.15 Å and none at 6.79 Å", "energy_meV_per_magnetic_atom": -5.3}, {"order": "parallel spins", "energy_meV_per_magnetic_atom": 0}, {"order": "spins opposed in none of the Mn–Mn pairs at 6.15 Å and all at 6.79 Å", "energy_meV_per_magnetic_atom": 0.3}]}, "ground_state": {"method": "r²SCAN", "program": "dft", "energy_above_hull_meV_per_atom": 33}, "notes_on_the_results": {"notes": ["By their coarse meshes of k-points, the list's energies can be several meV off.", "Spins are opposed in 2/3 of the Mn–Mn pairs at 6.15 Å and in all at 6.79 Å. With its spins parallel, the net moment is 3.00 μB per formula unit, which counts the spin outside the spheres too.", "This is the lowest state found from six collinear starts. The list's distances and energies, per Mn, are from rougher runs with fewer k-points, on the structure relaxed from parallel spins. With the full k-points, and relaxed only where that promised a gain, this state lies 6.1 meV per Mn below parallel spins. Relaxing this order promised next to no gain, so its structure is the one to which the parallel start relaxed.", "Without a U, the gap in r²SCAN of a compound with moments on an open d shell can be several times too narrow."]}}